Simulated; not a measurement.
{"formula": "AgAuHF6", "space_group": "P1", "property": "barrier to an ion's migration", "of": {"ion": "H", "charge": 1, "mechanism": "vacancy", "path": "the easiest"}, "method": {"name": "r²SCAN in a supercell, on paths from nudged elastic bands in the learned potential PET-OMat", "program": "The DFT code, with UPET 0.3.1 and ASE 3.30 for the paths", "known_error": "Vacancies of H weren't tested against measurements, but plain r²SCAN missed 15 measured barriers of other atoms' vacancies by 0.12 eV on average; none of those tests was on a magnet."}, "notes": ["Within one search, any second potential only recalculates the energies, with no atom moved, and its figures aren't given here.", "The values leave out spin–orbit coupling.", "The remaining notes are on the crystal's structure and ground state.", "r²SCAN can choose the wrong magnetic order, or give one to a crystal that really has none."], "caution": "The crystal's structure or ground state is in some doubt; see the notes after the results.", "structure": {"cell": {"a": 4.77, "b": 4.752, "c": 5.865, "alpha": 107.53, "beta": 97.26, "gamma": 92.25}, "sites": [["Ag", "1a", 0, 0, 0], ["Au", "1a", 0.5273, 0.685, 0.3409], ["H", "1a", 0.4696, 0.1791, 0.8259], ["F", "1a", 0.2951, 0.6951, 0.0422], ["F", "1a", 0.2633, 0.3778, 0.3556], ["F", "1a", 0.275, 0.0807, 0.743], ["F", "1a", 0.7228, 0.2953, 0.9441], ["F", "1a", 0.7975, 0.9891, 0.316], ["F", "1a", 0.7531, 0.6682, 0.6301]], "relaxed_in": "r²SCAN", "starting_structure": "a calculated one from the Alexandria database"}, "values": {"barrier_eV": null}, "ground_state": {"method": "r²SCAN", "program": "dft", "energy_above_hull_meV_per_atom": 35, "magnetic_order": "antiferromagnetic"}, "notes_on_the_results": {"notes": ["No barrier is given, since with the charge that was named, the supercell of one of the vacancy's forms has no gap left, so either that isn't its charge, a level of the vacancy's own is partly filled, or the supercell is too small.", "The search ran in the learned potential PET-OMat, in a supercell of 72 atoms that repeats every 9.5 Å, with the crystal's lattice held. The vacancy is made by removing H⁺, against a uniform background charge. That sets only the whole cell's charge, and a real vacancy may take another.", "As the potential relaxes it in this supercell, without DFT, the vacancy can rest in several forms. The lowest turned up only along one of the paths, and is split, with one H between two empty sites that lie 4.75 Å apart (that H has 1 F at 0.99 Å, and 1 atom of F has moved 1.1 Å). Another, which is 0.10 eV higher, is on a single site. Another, which is 0.40 eV higher, is split, with one H between two empty sites that lie 4.77 Å apart (that H has 1 F at 0.97 Å). In r²SCAN, the plain vacancy is the lowest, and the form that turned up along a path is 0.26 eV higher and the split vacancy is 0.34 eV higher.", "Energies are counted from the vacancy's lowest form, and the potential's values, in the same supercell, are in brackets. Those values, all of the potential's other figures below and the lengths of the hops come from structures that the potential relaxed and DFT didn't. The potential's figures are counted from its own lowest form, which it puts 0.10 eV below the one that is lowest in r²SCAN. The vacancy's hops calculated in r²SCAN are one from the plain vacancy to the split vacancy, of 2.40 Å, with its saddle at 0.26 eV (0.44); one from the plain vacancy to the split vacancy, of 3.17 Å, at 0.92 eV (0.60).", "The potential's own energies, on structures that it relaxed and DFT didn't, give 0.60 eV in this supercell. Taken as they stand, DFT's give a path along a at 0.92 eV. That figure fails a check, so it may be far off, and doesn't count as a value.", "The potential's own figures are also in doubt, since the vacancy's forms shift against each other by 0.48 eV between supercells of 72 and 288 atoms.", "The remaining notes are on the crystal's structure and ground state.", "Without a U, the gap in r²SCAN of a compound with moments on an open d shell can be several times too narrow."]}, "run_times": {"this_property": ["The learned potential PET-OMat, relaxations and nudged elastic bands for a vacancy's hops, then single points of the smaller cell in MACE-MPA-0 (71 atoms, at least 12 paths, minima and saddles relaxed again with 287 atoms): 3.6 h on 16 vCPUs (Intel Xeon).", "The learned potential PET-OMat, finite-difference Hessian to precondition DFT's steps, 5 runs (71 atoms): 44 to 61 s each on 4 vCPUs, summing to 4.6 min.", "r²SCAN single point, 27 runs (71 atoms, 6 k-points, spin-polarised, charged cell): 16 to 84 s each on 16 vCPUs, summing to 18 min.", "Together these used 62 vCPU-hours."]}}